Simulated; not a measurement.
{"formula": "B6C", "space_group": "R-3m", "property": "Seebeck coefficient against doping and temperature", "of": {"carriers": "electrons"}, "method": {"name": "Boltzmann equation at a constant relaxation time, on r²SCAN's bands with spin–orbit coupling", "program": "The DFT code and BoltzTraP2 26.3.1", "known_error": "In our tests on six undoped semimetals at 300 K, it had the wrong sign in four, and missed the measured coefficients by 9 to 177 μV/K. In later tests with the DFT code on ScAs and WSi₂, whose bands overlap by over 1 eV, it had the right signs, and missed their small coefficients by up to 7 μV/K. Our only test on a doped crystal whose bands overlap by over 0.1 eV in r²SCAN was Cu₃SbSe₄, which is really a semiconductor, and there it missed measured coefficients by up to 340 μV/K."}, "notes": ["BoltzTraP2 interpolated the bands from 806 k-points that symmetry leaves distinct, and misses further points near the edges by about 3 meV.", "Each mass is that of one parabolic band with as many electrons and the same conductivity or Seebeck coefficient. Those are of the electrons alone, and count the undoped crystal's own among them.", "The values without an axis are for grains of all orientations side by side.", "While one sign of carrier conducts, the coefficient depends on how the relaxation time changes with energy, and not on its length. The second set of values has scattering in proportion to the density of states, which in doped crystals missed measurements by more, nearly always falling short, and sometimes had the wrong sign. Among undoped semimetals it had the measured sign in CoSi, NbP, NbAs, TaAs and ScAs, but on r²SCAN's bands not in Fe₂VAl.", "Doping only moves the Fermi level in the static crystal's bands, which is crude at 10²¹ per cm³. Phonon drag and polarons are left out, and whether the crystal can be so doped or so heated isn't calculated."], "caution": "Some of these results are doubtful; see the notes after them.", "values": {"net_doping_per_cm3": [1e+18, 1e+19, 1e+20, 1e+21], "seebeck_coefficient_microvolt_per_K": {"300 K": [46, 46, 40, -15], "600 K": [45, 44, 38, -26], "900 K": [36, 36, 30, -27]}, "seebeck_coefficient_with_scattering_by_density_of_states_microvolt_per_K": {"300 K": [-101, -102, -105, -7], "600 K": [-95, -94, -90, -19], "900 K": [-81, -81, -77, -29]}, "seebeck_coefficient_by_axis_microvolt_per_K": {"a": {"300 K": [23, 22, 17, -15], "600 K": [15, 14, 9, -27], "900 K": [6, 6, 1, -33]}, "c": {"300 K": [113, 113, 113, -19], "600 K": [135, 135, 133, -20], "900 K": [133, 132, 129, 6]}}, "conductivity_over_relaxation_time_1e18_per_ohm_m_s": {"300 K": [42, 42, 40, 56], "600 K": [48, 48, 47, 56], "900 K": [54, 54, 54, 60]}, "conductivity_over_relaxation_time_by_axis_1e18_per_ohm_m_s": {"a": {"300 K": [47, 47, 46, 73], "600 K": [54, 54, 54, 74], "900 K": [62, 62, 62, 77]}, "c": {"300 K": [33, 33, 29, 21], "600 K": [36, 36, 33, 21], "900 K": [39, 39, 36, 25]}}, "undoped_seebeck_coefficient_microvolt_per_K": {"300 K": 47, "600 K": 45, "900 K": 36}, "undoped_seebeck_coefficient_with_scattering_by_density_of_states_microvolt_per_K": {"300 K": -101, "600 K": -95, "900 K": -81}, "undoped_seebeck_coefficient_by_axis_microvolt_per_K": {"a": {"300 K": 23, "600 K": 15, "900 K": 6}, "c": {"300 K": 113, "600 K": 135, "900 K": 133}}, "undoped_conductivity_over_relaxation_time_1e18_per_ohm_m_s": {"300 K": 42, "600 K": 48, "900 K": 54}, "undoped_conductivity_over_relaxation_time_by_axis_1e18_per_ohm_m_s": {"a": {"300 K": 47, "600 K": 54, "900 K": 62}, "c": {"300 K": 33, "600 K": 36, "900 K": 39}}, "undoped_carriers_of_each_sign_per_cm3": {"300 K": 3.7e+20, "600 K": 4.7e+20, "900 K": 5.9e+20}, "fermi_level_above_the_conduction_band_bottom_eV": {"300 K": [0.36, 0.36, 0.37, 0.6], "600 K": [0.39, 0.39, 0.4, 0.6], "900 K": [0.43, 0.43, 0.44, 0.61]}, "conductivity_mass_in_electron_masses": {"300 K": [0.41, 0.41, 0.42, 0.51], "600 K": [0.44, 0.44, 0.45, 0.51], "900 K": [0.47, 0.47, 0.47, 0.52]}, "seebeck_mass_in_electron_masses": {"300 K": [0.7, 0.7, 0.71, 0.5], "600 K": [0.63, 0.63, 0.63, 0.52], "900 K": [0.59, 0.59, 0.58, 0.52]}, "highest_power_factor_over_relaxation_time_1e10_W_per_m_K2_s": {"300 K": 1.4, "600 K": 3.9, "900 K": 4.5}, "doping_at_that_power_factor_per_cm3": {"300 K": 8e+20, "600 K": 1e+21, "900 K": 1e+21}, "seebeck_coefficient_at_that_power_factor_microvolt_per_K": {"300 K": -18, "600 K": -26, "900 K": -27}, "overlap_of_these_bands_eV": 0.41}, "structure": {"cell": {"a": 5.541, "c": 12.218}, "sites": [["B", "18h", 0.1125, 0.8875, 0.3886], ["B", "18h", 0.1601, 0.8399, 0.1409], ["C", "6c", 0, 0, 0.1307]], "relaxed_in": "r²SCAN", "starting_structure": "a calculated one from the Open Quantum Materials Database"}, "ground_state": {"method": "r²SCAN", "program": "dft", "energy_above_hull_meV_per_atom": 54, "magnetic_order": "none"}, "notes_on_the_results": {"notes": ["The undoped crystal's own electrons and holes change the coefficient by 10 μV/K or more up to 10²⁰ per cm³ at 300 K, up to 10²⁰ at 600 K and up to 10²¹ at 900 K, and the second set's often at heavier doping and lower temperature too. Those values, of which some even have their sign reversed, hang on the overlap, and on giving electrons and holes the same relaxation time. r²SCAN can close a real gap.", "The bands have an overlap of 0.41 eV, against an overlap of 0.41 eV without spin–orbit coupling. A narrow gap or an overlap can change much with the method, and these results with it.", "Within 0.3 eV of their bottom, the conduction bands have minima at a point near k = (0, 0, 0.54) (2 valleys). Here k is in the reciprocal axes of the conventional cell. Valleys with a barrier of under 15 meV between them count as one.", "If the real crystal has a gap, even HSE06 may leave it too narrow or closed, since the structure was relaxed without one, which can move the bonds that set it.", "The undoped values hang on the overlap, and the coefficient above all on the assumption that electrons and holes have the same relaxation time. At 300, 600 and 900 K the two sets disagree even in its sign, so the bands alone don't settle it.", "The highest power factor is sought among the dopings of 10¹⁷ to 10²¹ per cm³ that give the coefficient the carriers' own sign, and leave the Fermi level within 0.5 eV of the overlap. At 600 and 900 K it is still rising at one of those limits. At 300, 600 and 900 K its coefficient is under 100 μV/K in size, so the carriers' own conduction of heat would leave a poor thermoelectric."]}, "run_times": {"this_property": ["r²SCAN+SOC single point with band energies, 4 runs (14 atoms, 8×8×8 k-mesh): from 12 s (bands at 44 k-points) to 21 s (bands at 253 k-points) on 16 vCPUs (AMD EPYC), summing to 65 s.", "BoltzTraP2, band interpolation and Boltzmann transport (14 atoms, 6 bands, 806 irreducible k-points): 32 s on 4 vCPUs (AMD EPYC).", "BoltzTraP2, band interpolation and search for valleys (14 atoms, 6 bands, 806 irreducible k-points): 26 s on 4 vCPUs (AMD EPYC).", "Together these used 21 vCPU-minutes."]}}